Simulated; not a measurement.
{"formula": "Sr2MgMoO6", "space_group": "I4/m", "property": "point defect", "of": {"defect": "F on O's site", "site": ["O", "8h", 0.2239, 0.2946, 0]}, "method": {"name": "r²SCAN supercell at one k-point, searched from several starting structures in PBEsol, corrected for its size, and set against HSE06's band edges", "program": "VASP 6.6.1, with our DFT code for the band edges and the permittivity, and pydefect 0.10.1 for the correction"}, "notes": ["Charges from +1 to −1 were calculated, in a supercell of 60 atoms whose images lie 9.6 Å apart. There, at one mean-value k-point, away from Γ, VASP relaxed twelve defect structures with PBEsol, and then, with r²SCAN, the best at each charge that the defect held. A relaxation stops, often at its first step in the second functional, once it is predicted to gain under 4 meV more in the first or 8 meV in the second, and that gain is counted. One that runs out of steps may have up to 50 meV left. The size correction (after Kumagai and Oba) uses a static permittivity of 21 to 25 by axis. Of three sites it is on the one that is lowest at a charge of +1, by 0.01 and 0.04 eV in PBEsol. Its other charges were started only there, and on another site its levels may differ.", "Only the nearest neighbours are listed, so longer bonds may be left out. In such a compound of Mo, HSE06's gap may be too wide as well as too narrow, and the levels' depths err with it. The edges' error also passes into the formation energies of charged states, and of those with a shallow or localised carrier.", "The remaining notes are on the crystal's structure and ground state.", "A measured crystal that otherwise matches it is reported with a distortion to a lower symmetry, which the calculated one lacks.", "The gap in r²SCAN is typically 20 to 30% too narrow, by our tests."], "caution": "Some of these results are doubtful; see the notes after them.", "structure": {"cell": {"a": 5.559, "c": 7.959}, "sites": [["Sr", "4d", 0, 0.5, 0.25], ["Mg", "2a", 0, 0, 0], ["Mo", "2b", 0, 0, 0.5], ["O", "4e", 0, 0, 0.259], ["O", "8h", 0.2239, 0.2946, 0]], "relaxed_in": "r²SCAN", "starting_structure": "a measured one from the Crystallography Open Database"}, "values": {"host_band_gap_eV": 3.54, "stable_charges": [1, 0], "further_charges_may_be_stable": true, "transition_levels": [{"charges": "+1/0", "above_valence_band_eV": 2.88, "below_conduction_band_eV": 0.66, "kind": "electron localised at the defect"}], "formation_energy_with_fermi_level_at_valence_band_top_eV": {"+1": -2.71, "0": 0.17}, "formation_energy_with_fermi_level_in_mid_gap_eV": -0.94, "growth_for_these_energies": {"favours_the_defect": "most", "chemical_potentials_from_elements_at_0_K_eV": {"F": -4.86, "O": -3.41}, "in_equilibrium_with": ["elemental Mo", "solid MgO from the Materials Project", "solid SrMoO₄ from the Materials Project", "solid SrF₂ from the Materials Project"]}, "unpaired_electrons": {"+1": 0, "0": 1}, "capture_of_a_carrier": {"charge_before": 0, "captures": "hole", "zero_phonon_line_eV": 2.88, "relaxation_energy_eV": 0.85, "mean_phonon_energy_meV": 79, "huang_rhys_factor": 10.8, "classical_barrier_to_nonradiative_capture_eV": 1.21, "emission_peak_if_radiative_eV": 2.03, "emission_width_at_300_K_eV": 0.64}}, "ground_state": {"method": "r²SCAN", "program": "our DFT code", "energy_above_hull_meV_per_atom": 0, "magnetic_order": "none"}, "notes_on_the_results": {"notes": ["Aligned by the mean electrostatic potential, HSE06's valence-band top lies 0.73 eV below r²SCAN's, and its conduction-band bottom 0.24 eV above r²SCAN's, whose gap is 2.57 eV with the supercell's settings. Unless it is said below, a deep level stays put while those edges move, so its depth changes by that edge's shift.", "At the level (+1/0) the electron is localised on a single Mo (one with 1 F and 5 O neighbours). Its energy is taken from the orbital that it fills, in the distorted cell with that orbital empty, since r²SCAN would spread it out, and moves with the conduction-band bottom from r²SCAN to HSE06. It isn't known whether the defect can turn negative, since no starting structure put a second electron into the first one's distortion.", "At a charge of +1, it has 1 Mg at 2.00 Å, 1 Mo at 2.23 Å and 2 Sr at 2.62 Å, where O had 1 Mo at 1.91 Å, 1 Mg at 2.06 Å and 2 Sr at 2.61 Å. At a charge of 0 the defect has the localised electron. 70% of its orbital is on one Mo, with 6% on one O nearby. The Mo's 5 bonds to O, of 1.79 to 1.89 Å, change by between −0.01 and +0.07 Å, and its bond to F, of 2.23 Å, lengthens by 0.04 Å.", "At a charge of 0 the defect can capture a hole from the valence-band top, which frees 2.88 eV. The atoms then move, by 1.8 amu^½ Å in mass-weighted distance, and give 0.85 eV to phonons, so the emission peaks at 2.03 eV. Of that relaxation, 0.37 eV is the correction for the cell's size, mostly for the ions' polarisation beyond it. The motion and its forces are only those within the cell. By the forces that set off that motion, the phonons' mean energy is 79 meV, and so the Huang–Rhys factor is 11. That makes the band 0.61 eV wide at half its height in the cold, and 0.64 eV at 300 K. The two states' parabolas cross 1.2 eV up, which is the classical barrier to capture without light. Any error in HSE06's gap passes into these energies. Stiff modes rule the phonons' mean energy, so the Huang–Rhys factor is a lower bound. The hole is taken from its band's edge, though by this method it first traps itself in this crystal, by 0.55 eV, which would lower the zero-phonon line by as much. In our tests in GaN, this method's emission peaks were 0.15 to 0.9 eV too low.", "At a charge of −1 the extra electrons spread widely from each of the search's usual starting structures that settled in PBEsol, whose conduction band lies too low. So four distorted starting structures were relaxed again at a k-point where that band lies 0.07 eV higher. None gave a settled structure with those electrons localised in the gap. A DX centre isn't ruled out.", "By this method an electron also traps itself in the perfect crystal, by 0.34 eV, so no more than the rest of its depth binds it to the defect.", "F₂ and O₂ are taken as no richer than at 1000 K and 1 bar, and all else is at 0 K. With the Fermi level less than 2.71 eV above the valence-band top its energy is below zero, so it would form until it had pushed the Fermi level back.", "The remaining notes are on the crystal's structure and ground state.", "The crystal's relaxation began in space group P-1 with 10 atoms in the primitive cell, and ended within 0.03 Å of the higher symmetry of space group I4/m."], "on_the_method": {"known_error": "Twenty donors' levels were 0.15 eV from measured ones on average, but the seven deeper than 0.1 eV were 0.4 off and the worst 1.4; formation energies were 0.5 eV off for Schottky and Frenkel pairs, nearly all in halides, and a like calculation of neutral oxygen vacancies was 0.8 eV off."}}, "run_times": {"this_property": ["Our DFT code, r²SCAN single point (10 atoms, 4×4×4 k-mesh): 7 s on 4 vCPUs (AMD EPYC).", "Our DFT code, r²SCAN single point (10 atoms, 7×7×7 k-mesh): 10 s on 16 vCPUs (AMD EPYC).", "Our DFT code, HSE06 single point with band energies (10 atoms, 4×4×4 k-mesh, bands at 1 k-point): 35 s on 16 vCPUs (AMD EPYC).", "Our DFT code, r²SCAN single point with band energies (10 atoms, 210 k-points, bands at 4 k-points): 16 s on 4 vCPUs (AMD EPYC).", "Our DFT code, r²SCAN DFPT Γ-point phonons, permittivity and Born charges with their ground state (10 atoms, 5×5×5 k-mesh, further k-points of its own for the field's response): 34 s on 16 vCPUs (AMD EPYC).", "pydefect, finite-size charge corrections, 14 runs: 2 to 3 s each on 4 vCPUs (AMD EPYC), summing to 37 s.", "Its runs, timed or not, include those on the perfect crystal, and any on an element, but not those behind its hull of competing phases."]}}